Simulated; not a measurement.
{"formula": "SrZnF4", "space_group": "I4_1/a", "property": "phonon spectrum", "method": {"name": "harmonic phonons by finite displacements in r²SCAN", "program": "The DFT code for the forces and phonopy 4.13 for the interpolation, with our own scripts for the force constants and sums", "known_error": "In our tests of r²SCAN on insulators without moments, the highest optical frequency at Γ, without any longitudinal shift, was typically 1.3% from the measured one (91 crystals) and the entropy at 298 K 1.2% (62), with nine in ten within about 6 and 4%, but one soft polar mode was 30% too low."}, "notes": ["The force constants are from frozen waves at 4 distinct wavevectors, on a superlattice that is at least 10 Å across.", "The LO–TO splitting is from Born charges and ε∞ found by perturbation theory with r²SCAN.", "The optical frequencies at Γ are without the shift of the longitudinal modes.", "The sums over the modes are given whether or not the crystal survives to each temperature, and leave out anharmonicity and thermal expansion.", "An instability between the calculated wavevectors could be missed, as could a weak one to a uniform strain.", "The Debye temperature is that of a Debye spectrum with the same mean frequency, and can lie far from the usual one, which rests on the sound waves.", "The dispersion's lines are in the reciprocal axes of the conventional cell, and run from Γ up to the wave that doubles the primitive cell. A point with * is interpolated, which is least sure for the lowest branches, and can make a real mode imaginary. At ζ = 0 the longitudinal modes have their shift for that direction.", "Wavevectors q are in the reciprocal axes of the conventional cell.", "The remaining notes are on the crystal's structure and ground state.", "The gap of a halide in r²SCAN is typically 25 to 35% too narrow, by our tests."], "structure": {"origin_choice": 2, "cell": {"a": 5.445, "c": 11.635}, "sites": [["Sr", "4a", 0, 0.25, 0.125], ["Zn", "4b", 0, 0.25, 0.625], ["F", "16f", 0.1638, -0.0036, 0.7103]], "relaxed_in": "r²SCAN", "starting_structure": "a measured one from the Crystallography Open Database"}, "values": {"has_imaginary_modes": false, "highest_frequency_cm-1": 505, "optical_frequencies_at_gamma_cm-1": [65, 78, 78, 99, 99, 103, 125, 139, 139, 162, 164, 174, 180, 180, 200, 200, 212, 222, 243, 243, 271, 271, 279, 282, 325, 403, 421, 426, 426, 446, 446, 469, 479], "highest_longitudinal_frequency_at_gamma_cm-1": 505, "frequencies_at_zone_boundary_cm-1": {"q = (1/2, 0, 1/2)": [36, 56, 73, 88, 94, 104, 106, 106, 128, 130, 134, 135, 142, 147, 169, 180, 188, 198, 203, 208, 236, 242, 259, 270, 275, 279, 298, 315, 403, 411, 430, 440, 451, 479, 479, 492], "q = (0, 0, 1)": [51, 51, 62, 62, 82, 82, 94, 94, 131, 131, 134, 134, 151, 151, 153, 153, 199, 199, 220, 220, 243, 243, 245, 245, 277, 277, 333, 333, 426, 426, 445, 445, 446, 446, 476, 476], "q = (1/2, 1/2, 0)": [66, 66, 77, 77, 86, 86, 104, 104, 115, 115, 118, 118, 142, 142, 168, 168, 214, 214, 223, 223, 251, 251, 273, 273, 275, 275, 285, 285, 409, 409, 432, 432, 464, 464, 481, 481]}, "dispersion_cm-1": {"(ζ, 0, 0)": {"ζ = 0": [0, 0, 0, 65, 78, 99, 99, 103, 122, 125, 139, 139, 162, 164, 174, 180, 186, 200, 200, 212, 222, 243, 271, 271, 279, 282, 291, 325, 403, 421, 426, 446, 446, 469, 479, 505], "ζ = 1/2*": [40, 60, 69, 82, 94, 101, 104, 113, 127, 128, 129, 132, 148, 161, 164, 169, 193, 193, 206, 209, 235, 247, 254, 271, 274, 280, 297, 316, 402, 412, 430, 440, 451, 478, 480, 493], "ζ = 1": [51, 51, 62, 62, 82, 82, 94, 94, 131, 131, 134, 134, 151, 151, 153, 153, 199, 199, 220, 220, 243, 243, 245, 245, 277, 277, 333, 333, 426, 426, 445, 445, 446, 446, 476, 476]}, "(ζ, ζ, 0)": {"ζ = 0": [0, 0, 0, 65, 78, 99, 99, 103, 122, 125, 139, 139, 162, 164, 174, 180, 186, 200, 200, 212, 222, 243, 271, 271, 279, 282, 291, 325, 403, 421, 426, 446, 446, 469, 479, 505], "ζ = 1/4*": [40, 48, 73, 81, 84, 94, 99, 114, 116, 127, 135, 141, 144, 146, 158, 171, 200, 206, 211, 220, 229, 251, 266, 272, 275, 276, 286, 312, 411, 412, 432, 432, 448, 477, 478, 496], "ζ = 1/2": [66, 66, 77, 77, 86, 86, 104, 104, 115, 115, 118, 118, 142, 142, 168, 168, 214, 214, 223, 223, 251, 251, 273, 273, 275, 275, 285, 285, 409, 409, 432, 432, 464, 464, 481, 481]}, "(0, 0, ζ)": {"ζ = 0": [0, 0, 0, 65, 78, 78, 99, 99, 118, 125, 139, 139, 164, 174, 180, 180, 192, 200, 200, 212, 222, 243, 243, 271, 271, 279, 325, 342, 421, 426, 426, 446, 446, 466, 469, 479], "ζ = 1/2*": [33, 33, 63, 67, 67, 73, 107, 107, 108, 126, 126, 144, 158, 166, 166, 166, 191, 212, 212, 213, 221, 243, 243, 269, 274, 274, 328, 339, 426, 426, 429, 446, 446, 460, 471, 479], "ζ = 1": [51, 51, 62, 62, 82, 82, 94, 94, 131, 131, 134, 134, 151, 151, 153, 153, 199, 199, 220, 220, 243, 243, 245, 245, 277, 277, 333, 333, 426, 426, 445, 445, 446, 446, 476, 476]}}, "density_of_states": {"bin_width_cm-1": 40, "percent_of_modes": [1, 9, 14, 15, 8, 10, 14, 5, 1, 0, 10, 9, 3]}, "mean_frequency_cm-1": 232, "mean_frequency_by_element_cm-1": {"Sr": 150, "Zn": 184, "F": 265}, "debye_temperature_of_the_mean_frequency_K": 446, "widest_gap_cm-1": 56, "branch_groups": [{"branches": 28, "range_cm-1": [0, 342], "kinetic_energy_percent": {"F": 61, "Sr": 21, "Zn": 17}}, {"branches": 8, "range_cm-1": [398, 505], "kinetic_energy_percent": {"F": 86, "Zn": 14}}], "zero_point_energy_meV_per_atom": 43.2, "vibrational_free_energy_meV_per_atom": {"50 K": 43, "100 K": 40, "200 K": 24, "298 K": -1, "600 K": -118, "1000 K": -331}, "vibrational_entropy_J_per_K_mol_atoms": {"50 K": 2.9, "100 K": 9.1, "200 K": 20.2, "298 K": 28.5, "600 K": 44.7, "1000 K": 57.2}, "isochoric_heat_capacity_J_per_K_mol_atoms": {"50 K": 5.7, "100 K": 12.4, "200 K": 19.3, "298 K": 22.0, "600 K": 24.1, "1000 K": 24.6}, "isochoric_specific_heat_at_298_K_J_per_g_K": 0.576, "mean_on_site_force_constant_N_per_m": {"Sr": 141, "Zn": 199, "F": 99}, "rms_displacement_along_one_axis_at_298_K_Å": {"Sr": 0.099, "Zn": 0.113, "F": 0.139}, "rms_displacement_along_one_axis_at_0_K_Å": {"Sr": 0.041, "Zn": 0.047, "F": 0.07}, "rms_displacement_by_axis_at_298_K_Å": {"Sr": {"c": 0.091, "perpendicular to c": 0.102}, "Zn": {"c": 0.132, "perpendicular to c": 0.102}, "F": {"c": 0.132, "perpendicular to c": 0.142}}}, "ground_state": {"method": "r²SCAN", "program": "dft", "energy_above_hull_meV_per_atom": 17, "magnetic_order": "none"}, "notes_on_the_results": {"notes": ["The zone's boundary is listed only where a wave doubles the cell. The softest mode there has 38% of its kinetic energy on F, 36% on Zn and 26% on Sr. F moves furthest."]}, "run_times": {"this_property": ["r²SCAN single point, 43 runs: from 10 s (12 atoms, 72 k-points) to 36 s (24 atoms, 36 k-points) on 4 vCPUs (AMD EPYC), summing to 20 min.", "r²SCAN DFPT permittivity and Born charges with their ground state (12 atoms, 75 k-points, further k-points of its own for the field's response): 8 s on 16 vCPUs (AMD EPYC).", "phonopy, phonon spectrum and thermal properties from given force constants (12 atoms): 14 s on 4 vCPUs (Intel Xeon).", "phonopy, phonon density of states from given force constants (12 atoms): 7 s on 4 vCPUs (Intel Xeon).", "phonopy, phonon dispersion from given force constants (12 atoms): 1 s on 4 vCPUs (Intel Xeon).", "Together these used 84 vCPU-minutes."]}}